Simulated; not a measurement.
{"molecule": "RuF2(NH2)", "what": "How amidodifluororuthenium ionises, takes up an electron and breaks into ions, in the gas", "formula": "H2F2NRu", "ligands": {"NH2": "amido"}, "about": "Each species is calculated as one molecule in vacuum, in its lowest form found. Molecules are chosen to fill series, and some have never been made.", "series": ["The ions of MF2(NH2), in the gas", "The ions of RuF2X, in the gas", "The ions of RuFₙ(NH2), in the gas", "The ions of RuF₃₋ₙ(NH2)ₙ, in the gas", "Ions by the loss of F from MF2(NH2), in the gas", "Ions by the loss of F from RuF2X, in the gas", "Ions by the loss of F from RuFₙ(NH2), in the gas", "Ions by the loss of NH2 from MF2(NH2), in the gas", "Ions by the loss of X from RuF2X, in the gas", "Ions by the loss of NH2 from RuFₙ(NH2), in the gas"], "method": {"program": "PySCF 2.15.1, with density fitting. Our own code converges most of its orbitals, by direct minimisation, moves the atoms, and does some of its sums in a faster order.", "structures": "Relaxed in ωB97X-D3(BJ) and def2-TZVP (def2-SVP on C and H past 12 atoms), with core potentials beyond Kr, and with diffuse s and p functions for an anion. Differences of its forces gave the harmonic vibrations. Hirshfeld's charges and spins rest on spherical, spin-restricted Hartree–Fock atoms in their ground configurations, with fractional fillings.", "search": "A neutral's shapes, conformers and spins were searched with the learned potential OrbMol-v2, and then with DFT. Each ion was relaxed in its likely spins, first in def2-SVP, from the neutral's structure, from forms that the potential proposed and, with up to 8 atoms, from stretched and bent ones. It's the lowest form that any start reached, even if its bonds changed. Other isomers weren't searched for, and may lie lower.", "energies": "Differences of single points on those structures, with all electrons and scalar relativity (X2C), in x2c-TZVPPall with diffuse s, p and d functions (on H, x2c-TZVPall with a diffuse s). Each electronic state is the lowest found in ωB97X-D3(BJ), and the other methods start from it. Open shells are unrestricted, and so is a singlet where that was found to lower it. The main method is ωB97M-V, whose VV10 term is added after convergence, and B2GP-PLYP is a double hybrid. Each species has the spin that is lowest in ωB97M-V, unless all three other functionals put another lower. PBE0, and r²SCAN more so, tend to spread a hole or an extra electron too widely, which makes such ions too stable. An anion counts only if it holds its electron, in ωB97M-V and at its own structure, since the energy of one that doesn't depends on the basis.", "CCSD(T)": "On BHandHLYP's determinant of the same state, in x2c-QZVPPall with diffuse s to f functions (on H, x2c-TZVPPall with diffuse s and p). The empty orbitals are cut to the natural ones with fillings over about 10⁻⁴, and MP2 adds the rest. The valence is correlated, with the outer core of groups 1 to 12 and the filled d shell of groups 13 and 14. It isn't extrapolated to a complete basis.", "shared_terms": "Every method's value includes the same spin–orbit shift, from two-component X2C with Boettger's screening, in a split-valence basis, with 30% exact and 70% non-collinear Slater exchange, whose spin part is scaled where a transition metal's spin would otherwise change. In tests that scaling itself lowered a state by up to 0.14 eV (2% of an ionisation energy), and which states had it isn't recorded. The shift can also miss much of a degenerate level's lowering, which matters most in small radicals of heavy metals. Adiabatic values and thresholds are for 0 K, with the same unscaled zero-point energies. Vertical ones have none. An affinity is positive where the anion lies below the neutral.", "neutrals_whose_search_was_refined_in_PBE0-D3(BJ)_in_dft": ["RuF2(NH2)", "RuF2", "NH2"]}, "checks_against_measurements": ["On 24 measured vertical ionisation energies of transition metals' compounds (d⁰ and d¹⁰ halides and oxides, metallocenes and two carbonyls), ωB97M-V is off by a mean of 0.22 eV (2.3%), which passes the limit of 5% that was set beforehand, as do its trends. It had no case like this one, so this counts as unchecked.", "On 23 measured adiabatic ionisation energies of transition metals' compounds (small oxides, carbonyls, Cp compounds and three monofluorides), ωB97M-V is off by a mean of 0.22 eV (2.9%), which passes the limit of 5% that was set beforehand, as do its trends. It had no case like this one, so this counts as unchecked.", "On 36 measured adiabatic electron affinities of transition metals' compounds (mostly oxides and carbonyls, with only two halides), ωB97M-V is off by a mean of 0.20 eV (9.8%), which passes the limit of 12% that was set beforehand, as do its trends. It had no case like this one, so this counts as unchecked.", "On 14 measured vertical detachment energies (two thirds of them of metal halides' closed-shell anions), ωB97M-V is off by a mean of 0.13 eV (2.7%), but that is too few to judge. It gave no value for 1 more. Its mean signed error is -2.0%, and its largest is 0.22 eV. Its differences between related molecules are 17% off, and 5 of the 5 that are clearly not zero have the right sign. The other methods' mean errors are PBE0-D3(BJ) 11.1% on 14, r²SCAN-D4 15.0% on 14, B2GP-PLYP-D3(BJ) 5.4% on 14, CCSD(T) 1.2% on 14.", "On 16 measured thresholds of dissociative ionisation (of halomethanes, three hydrides and three carbonyls), ωB97M-V is off by a mean of 0.25 eV (2.1%), which passes the limit of 3% that was set beforehand, as do its trends. It had no case like this one, so this counts as unchecked.", "Vertical affinities and the other thresholds have no check of their own."], "check_of_the_search": "120 of these molecules, of up to 25 atoms, were drawn at random and calculated again from other starts, with twice the search. Of 63 main-group ones, 59 kept their ionisation energies and adiabatic affinity within 0.05 eV (about 0.5% of an ionisation energy), and in 1 a value changed by over 0.2 eV or only one search found the ion. Of 57 with a transition metal, 54 kept their ionisation energies and adiabatic affinity within 0.05 eV (about 0.5% of an ionisation energy), and in none a value changed by over 0.2 eV or only one search found the ion.", "check_in_a_second_code": "Psi4 1.11 repeated ωB97M-V's single points for 56 small molecules drawn at random, from its own first guess and with no search for the electronic state. Of 99 adiabatic ionisation energies and affinities, 88 agree within 0.02 eV (about 0.2% of an ionisation energy, or 1% of an affinity), and 9 differ by over 0.1 eV. In 8 of those Psi4's total energies are the higher, as they would be if it stopped in a higher state. The median difference is 0.3 meV. ", "doubts": ["Some of these results are doubtful; see the notes after them."], "ionisation": {"vertical_ionisation_energy": {"eV": {"ωB97M-V": 9.21, "PBE0-D3(BJ)": 8.98, "r²SCAN-D4": 8.67, "B2GP-PLYP-D3(BJ)": 9.34, "CCSD(T)": 9.04}, "agreement": "They agree on its sign, and span 0.67 eV (7% of ωB97M-V's).", "of_which_eV": {"spin–orbit": 0.05}}, "adiabatic_ionisation_energy": {"eV": {"ωB97M-V": 8.95, "PBE0-D3(BJ)": 8.71, "r²SCAN-D4": 8.45, "B2GP-PLYP-D3(BJ)": 9.09, "CCSD(T)": 8.81}, "agreement": "They agree on its sign, and span 0.64 eV (7% of ωB97M-V's).", "of_which_eV": {"zero-point": 0.03, "spin–orbit": 0.05}}, "the_ion's_relaxation_from_the_neutral's_structure_in_ωB97M-V_eV": -0.28, "the_orbital_that_is_emptied_in_ωB97M-V": {"percent_on": {"Ru 4d": 80, "F 2p": 20}, "rms_radius_Å": 1.2, "without_that_electron_it_is_a": "triplet"}}, "attachment": {"vertical_electron_affinity": {"eV": {"ωB97M-V": 1.33, "PBE0-D3(BJ)": 1.24, "r²SCAN-D4": 1.19, "B2GP-PLYP-D3(BJ)": 1.4, "CCSD(T)": 1.43}, "agreement": "They agree on its sign, and span 0.24 eV (18% of ωB97M-V's).", "of_which_eV": {"spin–orbit": -0.04}}, "adiabatic_electron_affinity": {"eV": {"ωB97M-V": 2.01, "PBE0-D3(BJ)": 1.93, "r²SCAN-D4": 1.95, "B2GP-PLYP-D3(BJ)": 2.0, "CCSD(T)": 2.09}, "agreement": "They agree on its sign, and span 0.16 eV (8% of ωB97M-V's).", "of_which_eV": {"zero-point": 0.06, "spin–orbit": -0.05}}, "anion's_vertical_detachment_energy": {"eV": {"ωB97M-V": 2.21, "PBE0-D3(BJ)": 2.03, "r²SCAN-D4": 1.98, "B2GP-PLYP-D3(BJ)": 2.16, "CCSD(T)": 2.2}, "agreement": "They agree on its sign, and span 0.23 eV (10% of ωB97M-V's).", "of_which_eV": {"spin–orbit": 0.0}}, "the_ion's_relaxation_from_the_neutral's_structure_in_ωB97M-V_eV": -0.62, "the_extra_electron's_orbital_in_the_relaxed_anion_in_ωB97M-V": {"percent_on": {"Ru 4d": 72, "Ru 5s": 23}, "rms_radius_Å": 1.4, "without_that_electron_it_is_a": "quartet"}}, "breaking": {"a_threshold_is": "The least energy that an electron has to bring, for two parts at rest in their lowest forms. An ion can appear later than that, since no barrier or rate of breaking is calculated, and attachment happens only at the molecule's resonances, which aren't calculated either. A negative threshold means that the step gives out energy. To break a bond into neutrals or an ion pair, an electron usually has to excite the molecule first, which can take several eV more than the energy given. Only the breaks that are listed were calculated, and another, such as one within a ligand or the loss of H2 or HX, may need less.", "breaks": [{"parts": [{"species": "RuF(NH2)", "name": "amidofluororuthenium", "spins": {"RuF(NH2)": "quintet", "RuF(NH2)⁺": "quartet", "RuF(NH2)⁻": "quartet"}, "in_ωB97M-V_eV": {"adiabatic ionisation energy": 8.71, "adiabatic electron affinity": 1.61}}, {"species": "F", "name": "fluorine atom", "spins": {"F": "doublet", "F⁺": "triplet", "F⁻": "singlet"}, "in_ωB97M-V_eV": {"adiabatic ionisation energy": 17.43, "adiabatic electron affinity": 3.34}}], "thresholds": [{"bond dissociation energy at 0 K": "RuF2(NH2) → RuF(NH2) + F", "eV": {"ωB97M-V": 3.98, "PBE0-D3(BJ)": 3.85, "r²SCAN-D4": 4.13, "B2GP-PLYP-D3(BJ)": 3.92, "CCSD(T)": 3.89}, "agreement": "They agree on its sign, and span 0.28 eV (7% of ωB97M-V's).", "of_which_eV": {"zero-point": -0.13, "spin–orbit": 0.02}}, {"dissociative ionisation": "e⁻ + RuF2(NH2) → RuF(NH2)⁺ + F + 2 e⁻", "eV": {"ωB97M-V": 12.69, "PBE0-D3(BJ)": 12.48, "r²SCAN-D4": 12.58, "B2GP-PLYP-D3(BJ)": 12.8, "CCSD(T)": 12.58}, "agreement": "They agree on its sign, and span 0.32 eV (3% of ωB97M-V's).", "of_which_eV": {"zero-point": -0.07, "spin–orbit": 0.04}, "dissociation_energy_of_RuF2(NH2)⁺_into_these_in_ωB97M-V_eV": 3.73}, {"dissociative ionisation": "e⁻ + RuF2(NH2) → RuF(NH2) + F⁺ + 2 e⁻", "eV": {"ωB97M-V": 21.41, "PBE0-D3(BJ)": 21.28, "r²SCAN-D4": 21.65, "B2GP-PLYP-D3(BJ)": 21.29, "CCSD(T)": 21.22}, "agreement": "They agree on its sign, and span 0.43 eV (2% of ωB97M-V's).", "of_which_eV": {"zero-point": -0.13, "spin–orbit": 0.03}, "dissociation_energy_of_RuF2(NH2)⁺_into_these_in_ωB97M-V_eV": 12.46}, {"dissociative attachment": "e⁻ + RuF2(NH2) → RuF(NH2)⁻ + F", "eV": {"ωB97M-V": 2.37, "PBE0-D3(BJ)": 2.44, "r²SCAN-D4": 2.65, "B2GP-PLYP-D3(BJ)": 2.31, "CCSD(T)": 2.25}, "agreement": "They agree on its sign, and span 0.40 eV (17% of ωB97M-V's).", "of_which_eV": {"zero-point": -0.15, "spin–orbit": 0.02}, "dissociation_energy_of_RuF2(NH2)⁻_into_these_in_ωB97M-V_eV": 4.38}, {"dissociative attachment": "e⁻ + RuF2(NH2) → RuF(NH2) + F⁻", "eV": {"ωB97M-V": 0.65, "PBE0-D3(BJ)": 0.63, "r²SCAN-D4": 0.84, "B2GP-PLYP-D3(BJ)": 0.57, "CCSD(T)": 0.55}, "agreement": "They agree on its sign, and span 0.29 eV (45% of ωB97M-V's).", "of_which_eV": {"zero-point": -0.13, "spin–orbit": 0.03}, "dissociation_energy_of_RuF2(NH2)⁻_into_these_in_ωB97M-V_eV": 2.65}, {"ion pair": "e⁻ + RuF2(NH2) → RuF(NH2)⁺ + F⁻ + e⁻", "eV": {"ωB97M-V": 9.35, "PBE0-D3(BJ)": 9.26, "r²SCAN-D4": 9.3, "B2GP-PLYP-D3(BJ)": 9.45, "CCSD(T)": 9.23}, "agreement": "They agree on its sign, and span 0.22 eV (2% of ωB97M-V's).", "of_which_eV": {"zero-point": -0.07, "spin–orbit": 0.04}}]}, {"parts": [{"species": "RuF2", "name": "ruthenium difluoride", "spins": {"RuF2": "quintet", "RuF2⁺": "quartet", "RuF2⁻": "quartet"}, "in_ωB97M-V_eV": {"adiabatic ionisation energy": 10.29, "adiabatic electron affinity": 2.02}}, {"species": "NH2", "name": "amino radical", "spins": {"NH2": "doublet", "NH2⁺": "triplet", "NH2⁻": "singlet"}, "in_ωB97M-V_eV": {"adiabatic ionisation energy": 11.11, "adiabatic electron affinity": 0.67}}], "thresholds": [{"bond dissociation energy at 0 K": "RuF2(NH2) → RuF2 + NH2", "eV": {"ωB97M-V": 2.14, "PBE0-D3(BJ)": 2.07, "r²SCAN-D4": 2.16, "B2GP-PLYP-D3(BJ)": 2.1, "CCSD(T)": 2.06}, "agreement": "They agree on its sign, and span 0.10 eV (5% of ωB97M-V's).", "of_which_eV": {"zero-point": -0.21, "spin–orbit": 0.03}}, {"dissociative ionisation": "e⁻ + RuF2(NH2) → RuF2⁺ + NH2 + 2 e⁻", "eV": {"ωB97M-V": 12.43, "PBE0-D3(BJ)": 12.38, "r²SCAN-D4": 12.37, "B2GP-PLYP-D3(BJ)": 12.5, "CCSD(T)": 12.55}, "agreement": "They agree on its sign, and span 0.18 eV (1% of ωB97M-V's).", "of_which_eV": {"zero-point": -0.19, "spin–orbit": -0.06}, "dissociation_energy_of_RuF2(NH2)⁺_into_these_in_ωB97M-V_eV": 3.48}, {"dissociative ionisation": "e⁻ + RuF2(NH2) → RuF2 + NH2⁺ + 2 e⁻", "eV": {"ωB97M-V": 13.25, "PBE0-D3(BJ)": 13.16, "r²SCAN-D4": 13.24, "B2GP-PLYP-D3(BJ)": 13.18, "CCSD(T)": 13.18}, "agreement": "They agree on its sign, and span 0.09 eV (1% of ωB97M-V's).", "of_which_eV": {"zero-point": -0.27, "spin–orbit": 0.03}, "dissociation_energy_of_RuF2(NH2)⁺_into_these_in_ωB97M-V_eV": 4.3}, {"dissociative attachment": "e⁻ + RuF2(NH2) → RuF2⁻ + NH2", "eV": {"ωB97M-V": 0.13, "PBE0-D3(BJ)": 0.25, "r²SCAN-D4": 0.28, "B2GP-PLYP-D3(BJ)": 0.1, "CCSD(T)": 0.05}, "agreement": "They leave its sign open, as one is within 0.05 eV of zero, and span 0.23 eV (177% of ωB97M-V's).", "of_which_eV": {"zero-point": -0.22, "spin–orbit": 0.02}, "dissociation_energy_of_RuF2(NH2)⁻_into_these_in_ωB97M-V_eV": 2.13}, {"dissociative attachment": "e⁻ + RuF2(NH2) → RuF2 + NH2⁻", "eV": {"ωB97M-V": 1.47, "PBE0-D3(BJ)": 1.53, "r²SCAN-D4": 1.63, "B2GP-PLYP-D3(BJ)": 1.45, "CCSD(T)": 1.34}, "agreement": "They agree on its sign, and span 0.29 eV (20% of ωB97M-V's).", "of_which_eV": {"zero-point": -0.22, "spin–orbit": 0.03}, "dissociation_energy_of_RuF2(NH2)⁻_into_these_in_ωB97M-V_eV": 3.48}, {"ion pair": "e⁻ + RuF2(NH2) → RuF2⁻ + NH2⁺ + e⁻", "eV": {"ωB97M-V": 11.23, "PBE0-D3(BJ)": 11.34, "r²SCAN-D4": 11.36, "B2GP-PLYP-D3(BJ)": 11.19, "CCSD(T)": 11.18}, "agreement": "They agree on its sign, and span 0.18 eV (2% of ωB97M-V's).", "of_which_eV": {"zero-point": -0.28, "spin–orbit": 0.02}}]}], "notes": ["In ωB97M-V the lowest dissociative ionisation here is e⁻ + RuF2(NH2) → RuF2⁺ + NH2 + 2 e⁻, at 12.43 eV. It's the lowest in the other methods too.", "In ωB97M-V the lowest dissociative attachment here is e⁻ + RuF2(NH2) → RuF2⁻ + NH2, at 0.13 eV. It's the lowest in the other methods too."]}, "structures": [{"species": "RuF2(NH2)", "spin": "doublet", "⟨S²⟩_in_ωB97M-V": 0.75, "spins_relaxed": ["doublet", "quartet"], "electronic_energies_of_other_low_spins_over_this_one_eV": {"quartet": {"ωB97M-V": 0.1, "PBE0-D3(BJ)": -0.02, "r²SCAN-D4": -0.06, "B2GP-PLYP-D3(BJ)": 0.05}}, "in_ωB97X-D3(BJ)": {"parts": [{"part": "Ru", "count": 1, "Hirshfeld_charge_e": 0.63, "Hirshfeld_spin": 0.98}, {"part": "F", "count": 2, "distances_Å": {"Ru–F": 1.853}, "Hirshfeld_charge_e": -0.3, "Hirshfeld_spin": 0.01}, {"part": "NH2", "count": 1, "distances_Å": {"Ru–N": 1.805}, "Hirshfeld_charge_e": -0.01, "Hirshfeld_spin": 0.01}], "angles_degrees": {"F–Ru–F": [126], "F–Ru–N": [117]}, "zero_point_energy_eV": 0.825, "harmonic_wavenumbers_cm⁻¹": "166 186 193 515 594 644 674 790 796 1594 3522 3628", "atoms_Å": "Ru 0.000 0.000 0.000; F 0.492 -1.769 -0.252; F 0.948 1.485 -0.575; N -1.545 0.305 0.883; H -1.599 0.410 1.890; H -2.443 0.385 0.423"}}, {"species": "RuF2(NH2)⁺", "spin": "triplet", "⟨S²⟩_in_ωB97M-V": 2.03, "spins_relaxed": ["singlet", "triplet", "quintet"], "electronic_energies_of_other_low_spins_over_this_one_eV": {"quintet": {"ωB97M-V": 0.25, "PBE0-D3(BJ)": 0.19, "r²SCAN-D4": 0.18, "B2GP-PLYP-D3(BJ)": 0.13}, "singlet": {"ωB97M-V": 0.37, "PBE0-D3(BJ)": 0.36, "r²SCAN-D4": 0.28, "B2GP-PLYP-D3(BJ)": 0.07, "note": "This is a mixture of spins (⟨S²⟩ is 1.00 in ωB97M-V), so the pure singlet's gap may differ much. It's probably about twice as large."}}, "starts_relaxed": {"by the learned potential": 66, "by DFT": 22}, "in_ωB97X-D3(BJ)": {"parts": [{"part": "Ru", "count": 1, "Hirshfeld_charge_e": 1.04, "Hirshfeld_spin": 1.81}, {"part": "F", "count": 2, "distances_Å": {"Ru–F": 1.782}, "Hirshfeld_charge_e": -0.15, "Hirshfeld_spin": 0.15}, {"part": "NH2", "count": 1, "distances_Å": {"Ru–N": 1.78}, "Hirshfeld_charge_e": 0.26, "Hirshfeld_spin": -0.12}], "angles_degrees": {"F–Ru–F": [141], "F–Ru–N": [109, 110]}, "zero_point_energy_eV": 0.851, "harmonic_wavenumbers_cm⁻¹": "162 198 222 586 733 739 802 828 848 1595 3448 3563", "atoms_Å": "Ru 0.000 0.000 0.000; F -0.282 -0.043 1.759; F 1.320 0.156 -1.187; N -1.554 -0.160 -0.853; H -1.944 -1.064 -1.123; H -2.129 0.645 -1.105"}}, {"species": "RuF2(NH2)⁻", "spin": "triplet", "⟨S²⟩_in_ωB97M-V": 2.02, "spins_relaxed": ["singlet", "triplet", "quintet"], "electronic_energies_of_other_low_spins_over_this_one_eV": {"quintet": {"ωB97M-V": 0.23, "PBE0-D3(BJ)": 0.26, "r²SCAN-D4": 0.33, "B2GP-PLYP-D3(BJ)": 0.23}, "singlet": {"ωB97M-V": 0.39, "PBE0-D3(BJ)": 0.41, "r²SCAN-D4": 0.42, "B2GP-PLYP-D3(BJ)": 0.45, "note": "This is a mixture of spins (⟨S²⟩ is 1.00 in ωB97M-V), so the pure singlet's gap may differ much. It's probably about twice as large."}}, "starts_relaxed": {"by the learned potential": 66, "by DFT": 22}, "in_ωB97X-D3(BJ)": {"parts": [{"part": "Ru", "count": 1, "Hirshfeld_charge_e": 0.15, "Hirshfeld_spin": 1.71}, {"part": "F", "count": 2, "distances_Å": {"Ru–F": 1.933}, "Hirshfeld_charge_e": -0.42, "Hirshfeld_spin": 0.1}, {"part": "NH2", "count": 1, "distances_Å": {"Ru–N": 1.937}, "Hirshfeld_charge_e": -0.31, "Hirshfeld_spin": 0.08}], "angles_degrees": {"F–Ru–F": [160], "F–Ru–N": [96, 104]}, "zero_point_energy_eV": 0.763, "harmonic_wavenumbers_cm⁻¹": "124 157 175 176 499 537 585 675 829 1548 3460 3548", "atoms_Å": "Ru 0.000 0.000 0.000; F 0.325 -1.905 -0.006; F 0.313 1.898 -0.200; N -1.840 0.144 0.590; H -1.900 0.684 1.450; H -2.402 0.628 -0.107"}}], "notes_on_the_results": {"doubts": ["The methods disagree on the spin of RuF2(NH2): the quartet is lower in PBE0-D3(BJ) and r²SCAN-D4, by up to 0.06 eV. The relaxed RuF2(NH2) is taken as the doublet in every method.", "In the reference determinant of CCSD(T), RuF2(NH2)⁺ is a mixture of spins (⟨S²⟩ is 2.16, against 2.00 for a pure triplet), which makes CCSD(T) and B2GP-PLYP-D3(BJ) less sure.", "In the reference determinant of B2GP-PLYP-D3(BJ), RuF(NH2)⁺ is a mixture of spins (⟨S²⟩ is 4.07, against 3.75 for a pure quartet), which makes B2GP-PLYP-D3(BJ) less sure.", "In the reference determinant of CCSD(T), RuF2(NH2)⁺ at the neutral's structure is a mixture of spins (⟨S²⟩ is 2.17, against 2.00 for a pure triplet), which makes CCSD(T) and B2GP-PLYP-D3(BJ) less sure.", "In the reference determinant of CCSD(T), RuF2(NH2)⁻ at the neutral's structure is a mixture of spins (⟨S²⟩ is 0.48, against 0.00 for a pure singlet), which makes CCSD(T) less sure."]}, "run_times": ["ωB97X-D3(BJ) relaxations of a neutral species, with its vibrations, and its single points in four functionals and with spin–orbit coupling, and its ions at that structure, its Hartree–Fock orbitals and its dipole in small fields, in PySCF, 5 runs (1 to 6 atoms): 14 to 945 s each on 4 vCPUs (AMD EPYC, Intel Xeon).", "CCSD(T) in a quadruple-zeta basis, in PySCF, 6 runs (6 atoms): 323 to 885 s each on 16 vCPUs (AMD EPYC).", "search over the ions' shapes, conformers and spins, with the learned potential OrbMol-v2, 4 runs (3 to 6 atoms): 16 to 62 s each on 4 vCPUs (AMD EPYC).", "ωB97X-D3(BJ) relaxations of a cation, with its vibrations, and its single points in four functionals and with spin–orbit coupling, in PySCF, 5 runs (1 to 6 atoms): 10 to 1,527 s each on 4 vCPUs (AMD EPYC).", "ωB97X-D3(BJ) relaxations of an anion, with its vibrations, and its single points in four functionals and with spin–orbit coupling, in PySCF, 5 runs (1 to 6 atoms): 13 to 1,998 s each on 4 vCPUs (AMD EPYC, Intel Xeon).", "search over shapes, conformers and spins, with the learned potential OrbMol-v2 (5 atoms): 20 s on 4 vCPUs (AMD EPYC).", "CCSD(T) in a quadruple-zeta basis, in PySCF, 12 runs (3 to 5 atoms): 112 to 295 s each on 8 vCPUs (AMD EPYC, Intel Xeon).", "CCSD(T) in a quadruple-zeta basis, in PySCF, 6 runs (1 to 3 atoms): 7 to 10 s each on 4 vCPUs (AMD EPYC)."]}